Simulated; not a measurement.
{"material": "AlN/Al₀.₆₂₅Ga₀.₃₇₅N on AlN(0001)", "family": "junctions of wurtzite nitrides and oxides", "design": {"substrate": "AlN", "face": "0001", "first": "AlN", "second": "Al0.625Ga0.375N"}, "junction": "AlN/Al₀.₆₂₅Ga₀.₃₇₅N on AlN(0001)", "substrate": "AlN", "face": "0001", "method": "VASP. Each layer is strained to the substrate's lattice and relaxed in r²SCAN+rVV10. Its band edges are HSE06's, plus the shift that spin–orbit coupling gives the valence edge in r²SCAN. A superlattice of the two, relaxed in r²SCAN, lines them up. An alloy's conduction edge is the centre of its lowest unfolded valley.", "check_against_measurements": {"summary": "Against ten measured wurtzite junctions, all with GaN or ZnO as one side, changes in the barrier for holes were worse than predicting none. That comes from ScAlN on GaN, which missed a second-hand value (Jin et al., 2020, as quoted by Lonergan et al., 2026) by 0.79 eV. Our DFT code gives the same barrier within 0.01, and the cause is unchecked. Scandium was left out of these rules after that was seen. The other nine missed by 0.07 on average, where their measured barriers average only 0.11 and none is over 0.25, so they miss the bar too. Of four barriers for electrons, two came out at about half the measured value, and one at over twice it. Larger barriers are unchecked, and the gaps weren't scored.", "properties": {"barrier for electrons": {"bar": "missed, with only four measured junctions against the six needed, which were 0.18 eV off on barriers that average 0.33", "least_change_taken_as_resolved": "0.35 eV"}, "barrier for holes": {"bar": "missed, with an error in a change of 0.25 eV, or 0.09 without one junction with scandium, where predicting no change has 0.17 and the bar is half of that", "least_change_taken_as_resolved": "0.35 eV"}}, "failed": {"barrier for holes, counting one junction with scandium, which was then left out of the family": "an error in a change of 0.25 eV, against a bar of 0.09 and 0.17 for predicting no change"}}, "limits": "The atoms are at rest and the interfaces abrupt. Each layer is taken as coherent and uniform, whether or not it could be grown so. This method's gaps are mostly too small, by up to about 0.3 eV in cubic III–V compounds, 0.5 in cubic II–VI ones and 0.9 in ZnO, so it can close a narrow gap that is really open. On this polar face the layers' polarisation gives them fields. The barriers are the steps at the interfaces, without those. An alloy's small cell can split its top valence bands without any strain, which lifts its valence edge. The small cell also mixes the valleys, so the conduction edge can lie 0.3 eV above the cell's lowest level, and is then uncertain by about 0.1. The line-up is the mean over two cuts of the alloy's cell, of which the first is shown.", "definition": "A barrier is the step in energy that a carrier meets in passing from the first layer into the second, as the mean of the superlattice's two interfaces. For electrons it is the second layer's conduction edge less the first's, and for holes the first layer's valence edge less the second's.", "barriers_eV": {"HSE06": {"electrons": -0.644, "holes": -0.3}, "HSE06 with spin–orbit coupling": {"electrons": -0.644, "holes": -0.3}}, "alignment_as_calculated": "of type I, with both carriers in the second layer, though its smaller barrier is near enough to zero for the method's error to change the type", "fields_along_0001_in_the_superlattices_layers_MV_per_cm": [2.7, -2.6], "first_layer": {"material": "AlN", "cell": "four atoms", "unstrained_a_by_Vegards_law_A": 3.102, "mean_strain_in_plane_percent": 0.0, "strain_along_growth_axis_percent": 0.0, "mean_tensile_stress_in_plane_GPa": 0.0, "mean_bond_lengths_A": {"Al–N": 1.888}, "band_gap_eV": {"HSE06": 5.637, "HSE06 with spin–orbit coupling": 5.636}, "HSE06_valleys_above_conduction_edge_eV": {"Γ": [-0.0], "U": [0.67, 0.67, 0.67], "K": [0.71], "M": [1.55, 1.55, 1.55]}, "r2SCAN_splitting_of_top_two_valence_bands_eV": 0.223, "structure_before_relaxing": {"cell_A": [[3.102, 0.0, 0.0], [-1.551, 2.686, 0.0], [0.0, 0.0, 4.97]], "symbols": ["Al", "N", "Al", "N"], "positions_A": [[-0.0, 1.791, 1.242], [-0.0, 1.791, 3.106], [1.551, 0.895, 3.728], [1.551, 0.895, 0.621]]}, "structure_after_relaxing": {"cell_A": [[3.102, 0.0, 0.0], [-1.551, 2.686, 0.0], [0.0, 0.0, 4.97]], "symbols": ["Al", "N", "Al", "N"], "positions_A": [[0.0, 1.791, 1.226], [-0.0, 1.791, 3.123], [1.551, 0.895, 3.711], [1.551, 0.895, 0.638]]}}, "second_layer": {"material": "Al0.625Ga0.375N", "cell": "one special quasirandom structure of 32 atoms", "unstrained_a_by_Vegards_law_A": 3.132, "mean_strain_in_plane_percent": -0.96, "strain_along_growth_axis_percent": 0.65, "mean_tensile_stress_in_plane_GPa": -4.4, "mean_bond_lengths_A": {"Al–N": 1.884, "Ga–N": 1.933}, "band_gap_eV": {"HSE06": 4.692, "HSE06 with spin–orbit coupling": 4.692}, "HSE06_valleys_above_conduction_edge_eV": {"Γ": [0.0], "U": [1.19, 1.21, 1.19], "K": [1.5], "M": [2.11, 2.19, 2.11]}, "r2SCAN_splitting_of_top_two_valence_bands_by_strain_and_the_cells_low_symmetry_eV": 0.086, "structure_before_relaxing": {"cell_A": [[6.204, 0.0, 0.0], [-3.102, 5.373, 0.0], [0.0, 0.0, 10.156]], "symbols": ["Al", "N", "Al", "N", "Al", "N", "Ga", "N", "Al", "N", "Ga", "N", "Ga", "N", "Al", "N", "Al", "N", "Al", "N", "Al", "N", "Ga", "N", "Al", "N", "Ga", "N", "Ga", "N", "Al", "N"], "positions_A": [[-0.0, 1.791, 1.27], [-0.0, 1.791, 3.174], [1.551, 0.895, 3.809], [1.551, 0.895, 0.635], [-0.0, 1.791, 6.348], [-0.0, 1.791, 8.252], [1.551, 0.895, 8.887], [1.551, 0.895, 5.713], [-1.551, 4.477, 1.27], [-1.551, 4.477, 3.174], [-0.0, 3.582, 3.809], [-0.0, 3.582, 0.635], [-1.551, 4.477, 6.348], [-1.551, 4.477, 8.252], [-0.0, 3.582, 8.887], [-0.0, 3.582, 5.713], [3.102, 1.791, 1.27], [3.102, 1.791, 3.174], [4.653, 0.895, 3.809], [4.653, 0.895, 0.635], [3.102, 1.791, 6.348], [3.102, 1.791, 8.252], [4.653, 0.895, 8.887], [4.653, 0.895, 5.713], [1.551, 4.477, 1.27], [1.551, 4.477, 3.174], [3.102, 3.582, 3.809], [3.102, 3.582, 0.635], [1.551, 4.477, 6.348], [1.551, 4.477, 8.252], [3.102, 3.582, 8.887], [3.102, 3.582, 5.713]]}, "structure_after_relaxing": {"cell_A": [[6.204, 0.0, 0.0], [-3.102, 5.373, 0.0], [0.0, 0.0, 10.164]], "symbols": ["Al", "N", "Al", "N", "Al", "N", "Ga", "N", "Al", "N", "Ga", "N", "Ga", "N", "Al", "N", "Al", "N", "Al", "N", "Al", "N", "Ga", "N", "Al", "N", "Ga", "N", "Ga", "N", "Al", "N"], "positions_A": [[0.0, 1.791, 1.277], [0.0, 1.751, 3.165], [1.551, 0.898, 3.792], [1.551, 0.901, 0.69], [-0.0, 1.784, 6.332], [-0.0, 1.829, 8.224], [1.551, 0.906, 8.906], [1.551, 0.931, 5.697], [-1.551, 4.474, 1.25], [-1.551, 4.517, 3.137], [-0.0, 3.582, 3.792], [0.0, 3.573, 0.646], [-1.551, 4.483, 6.366], [-1.551, 4.441, 8.319], [0.0, 3.573, 8.91], [0.0, 3.547, 5.73], [3.102, 1.791, 1.277], [3.102, 1.751, 3.165], [4.653, 0.898, 3.792], [4.653, 0.901, 0.69], [3.102, 1.784, 6.332], [3.102, 1.829, 8.224], [4.653, 0.906, 8.906], [4.653, 0.931, 5.697], [1.551, 4.474, 1.25], [1.551, 4.517, 3.137], [3.102, 3.582, 3.792], [3.102, 3.573, 0.646], [1.551, 4.483, 6.366], [1.551, 4.441, 8.319], [3.102, 3.573, 8.91], [3.102, 3.547, 5.73]]}}, "superlattice_before_relaxing": {"cell_A": [[6.204, 0.0, 0.0], [-3.102, 5.373, 0.0], [0.0, 0.0, 30.157]], "symbols": ["Al", "N", "Al", "N", "Al", "N", "Al", "N", "Al", "N", "Al", "N", "Al", "N", "Al", "N", "Al", "N", "Al", "N", "Al", "N", "Al", "N", "Al", "N", "Al", "N", "Al", "N", "Al", "N", "Al", "N", "Al", "N", "Al", "N", "Al", "N", "Al", "N", "Al", "N", "Al", "N", "Al", "N", "Al", "N", "Al", "N", "Al", "N", "Ga", "N", "Al", "N", "Ga", "N", "Ga", "N", "Al", "N", "Al", "N", "Al", "N", "Al", "N", "Ga", "N", "Al", "N", "Ga", "N", "Ga", "N", "Al", "N", "Al", "N", "Al", "N", "Al", "N", "Ga", "N", "Al", "N", "Al", "N", "Al", "N", "Ga", "N"], "positions_A": [[-0.0, 1.791, 1.226], [-0.0, 1.791, 3.123], [1.551, 0.895, 3.711], [1.551, 0.895, 0.638], [-0.0, 1.791, 6.196], [-0.0, 1.791, 8.093], [1.551, 0.895, 8.681], [1.551, 0.895, 5.608], [-0.0, 1.791, 11.166], [-0.0, 1.791, 13.063], [1.551, 0.895, 13.651], [1.551, 0.895, 10.578], [-1.551, 4.477, 1.226], [-1.551, 4.477, 3.123], [-0.0, 3.582, 3.711], [-0.0, 3.582, 0.638], [-1.551, 4.477, 6.196], [-1.551, 4.477, 8.093], [-0.0, 3.582, 8.681], [-0.0, 3.582, 5.608], [-1.551, 4.477, 11.166], [-1.551, 4.477, 13.063], [-0.0, 3.582, 13.651], [-0.0, 3.582, 10.578], [3.102, 1.791, 1.226], [3.102, 1.791, 3.123], [4.653, 0.895, 3.711], [4.653, 0.895, 0.638], [3.102, 1.791, 6.196], [3.102, 1.791, 8.093], [4.653, 0.895, 8.681], [4.653, 0.895, 5.608], [3.102, 1.791, 11.166], [3.102, 1.791, 13.063], [4.653, 0.895, 13.651], [4.653, 0.895, 10.578], [1.551, 4.477, 1.226], [1.551, 4.477, 3.123], [3.102, 3.582, 3.711], [3.102, 3.582, 0.638], [1.551, 4.477, 6.196], [1.551, 4.477, 8.093], [3.102, 3.582, 8.681], [3.102, 3.582, 5.608], [1.551, 4.477, 11.166], [1.551, 4.477, 13.063], [3.102, 3.582, 13.651], [3.102, 3.582, 10.578], [0.0, 1.791, 16.187], [0.0, 1.751, 18.076], [1.551, 0.898, 18.703], [1.551, 0.901, 15.601], [0.0, 1.784, 21.242], [0.0, 1.829, 23.134], [1.551, 0.906, 23.816], [1.551, 0.931, 20.607], [-1.551, 4.474, 16.16], [-1.551, 4.517, 18.048], [-0.0, 3.582, 18.702], [0.0, 3.573, 15.556], [-1.551, 4.483, 21.277], [-1.551, 4.441, 23.229], [0.0, 3.573, 23.82], [0.0, 3.547, 20.64], [3.102, 1.791, 16.187], [3.102, 1.751, 18.076], [4.653, 0.898, 18.703], [4.653, 0.901, 15.601], [3.102, 1.784, 21.242], [3.102, 1.829, 23.134], [4.653, 0.906, 23.816], [4.653, 0.931, 20.607], [1.551, 4.474, 16.16], [1.551, 4.517, 18.048], [3.102, 3.582, 18.702], [3.102, 3.573, 15.556], [1.551, 4.483, 21.277], [1.551, 4.441, 23.229], [3.102, 3.573, 23.82], [3.102, 3.547, 20.64], [0.0, 1.791, 26.351], [0.0, 1.751, 28.24], [1.551, 0.898, 28.867], [1.551, 0.901, 25.765], [-1.551, 4.474, 26.324], [-1.551, 4.517, 28.212], [-0.0, 3.582, 28.866], [0.0, 3.573, 25.72], [3.102, 1.791, 26.351], [3.102, 1.751, 28.24], [4.653, 0.898, 28.867], [4.653, 0.901, 25.765], [1.551, 4.474, 26.324], [1.551, 4.517, 28.212], [3.102, 3.582, 28.866], [3.102, 3.573, 25.72]]}, "superlattice_after_relaxing": {"cell_A": [[6.204, 0.0, 0.0], [-3.102, 5.373, 0.0], [0.0, 0.0, 30.157]], "symbols": ["Al", "N", "Al", "N", "Al", "N", "Al", "N", "Al", "N", "Al", "N", "Al", "N", "Al", "N", "Al", "N", "Al", "N", "Al", "N", "Al", "N", "Al", "N", "Al", "N", "Al", "N", "Al", "N", "Al", "N", "Al", "N", "Al", "N", "Al", "N", "Al", "N", "Al", "N", "Al", "N", "Al", "N", "Al", "N", "Al", "N", "Al", "N", "Ga", "N", "Al", "N", "Ga", "N", "Ga", "N", "Al", "N", "Al", "N", "Al", "N", "Al", "N", "Ga", "N", "Al", "N", "Ga", "N", "Ga", "N", "Al", "N", "Al", "N", "Al", "N", "Al", "N", "Ga", "N", "Al", "N", "Al", "N", "Al", "N", "Ga", "N"], "positions_A": [[-0.0, 1.782, 1.218], [0.0, 1.787, 3.116], [1.551, 0.896, 3.719], [1.551, 0.893, 0.605], [-0.0, 1.791, 6.207], [0.0, 1.791, 8.1], [1.551, 0.895, 8.694], [1.551, 0.896, 5.612], [-0.0, 1.791, 11.182], [0.0, 1.791, 13.075], [1.551, 0.896, 13.668], [1.551, 0.895, 10.588], [-1.551, 4.484, 1.234], [-1.551, 4.48, 3.126], [0.0, 3.58, 3.713], [-0.0, 3.583, 0.668], [-1.551, 4.476, 6.204], [-1.551, 4.477, 8.099], [0.0, 3.582, 8.694], [-0.0, 3.58, 5.609], [-1.551, 4.477, 11.184], [-1.551, 4.476, 13.079], [-0.0, 3.58, 13.675], [-0.0, 3.582, 10.588], [3.102, 1.782, 1.218], [3.102, 1.787, 3.116], [4.653, 0.896, 3.719], [4.653, 0.893, 0.605], [3.102, 1.791, 6.207], [3.102, 1.791, 8.1], [4.653, 0.895, 8.694], [4.653, 0.896, 5.612], [3.102, 1.791, 11.182], [3.102, 1.791, 13.075], [4.653, 0.896, 13.668], [4.653, 0.895, 10.588], [1.551, 4.484, 1.234], [1.551, 4.48, 3.126], [3.102, 3.58, 3.713], [3.102, 3.583, 0.668], [1.551, 4.476, 6.204], [1.551, 4.477, 8.099], [3.102, 3.582, 8.694], [3.102, 3.58, 5.609], [1.551, 4.477, 11.184], [1.551, 4.476, 13.079], [3.102, 3.58, 13.675], [3.102, 3.582, 10.588], [-0.0, 1.786, 16.163], [0.0, 1.75, 18.062], [1.551, 0.901, 18.69], [1.551, 0.898, 15.559], [0.0, 1.786, 21.232], [0.0, 1.829, 23.13], [1.551, 0.906, 23.808], [1.551, 0.934, 20.602], [-1.551, 4.482, 16.156], [-1.551, 4.522, 18.046], [-0.0, 3.582, 18.687], [-0.0, 3.58, 15.571], [-1.551, 4.484, 21.265], [-1.551, 4.441, 23.226], [0.0, 3.573, 23.811], [0.0, 3.548, 20.634], [3.102, 1.786, 16.163], [3.102, 1.75, 18.062], [4.653, 0.901, 18.69], [4.653, 0.898, 15.559], [3.102, 1.786, 21.232], [3.102, 1.829, 23.13], [4.653, 0.906, 23.808], [4.653, 0.934, 20.602], [1.551, 4.482, 16.156], [1.551, 4.522, 18.046], [3.102, 3.582, 18.687], [3.102, 3.58, 15.571], [1.551, 4.484, 21.265], [1.551, 4.441, 23.226], [3.102, 3.573, 23.811], [3.102, 3.548, 20.634], [0.0, 1.793, 26.345], [0.0, 1.753, 28.242], [1.551, 0.895, 28.856], [1.551, 0.901, 25.765], [-1.551, 4.472, 26.316], [-1.551, 4.514, 28.208], [-0.0, 3.583, 28.868], [0.0, 3.573, 25.717], [3.102, 1.793, 26.345], [3.102, 1.753, 28.242], [4.653, 0.895, 28.856], [4.653, 0.901, 25.765], [1.551, 4.472, 26.316], [1.551, 4.514, 28.208], [3.102, 3.583, 28.868], [3.102, 3.573, 25.717]]}, "run_times": ["r²SCAN+rVV10 relaxation of a strained layer in VASP, 2 runs (4 to 32 atoms): 98 to 875 s each on 16 vCPUs (Intel Xeon).", "r²SCAN and HSE06 levels of a strained layer in VASP, 2 runs (4 to 32 atoms): 66 to 1,803 s each on 16 vCPUs (AMD EPYC).", "r²SCAN levels of a strained layer, without and with spin–orbit coupling, in VASP, 2 runs (4 to 32 atoms): 37 to 700 s each on 16 vCPUs (AMD EPYC, Intel Xeon).", "r²SCAN relaxation of the superlattice in VASP, 2 runs (96 atoms): 550 to 1,598 s each on 60 vCPUs (AMD EPYC, Intel Xeon)."]}